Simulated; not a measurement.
{"formula": "LiNpI6", "space_group": "P-31m", "property": "altermagnetism and spin splitting", "method": {"name": "r²SCAN+rVV10", "program": "dft", "known_error": "Its classing of a given order agreed with a second analysis for all 137 antiferromagnets in our tests, so it is as sure as the calculated order and structure."}, "notes": ["These values belong to the calculated collinear order, which may well not be the real one, and another order would have others.", "The values leave out spin–orbit coupling.", "The remaining notes are on the crystal's structure and ground state.", "A partly filled 5f shell has several states in r²SCAN, and a calculation can end in one that is up to 0.1 eV per atom above the lowest, with another gap and another ranking of the magnetic orders.", "The moments on neptunium are the spins alone, without the orbital moment, which opposes the spin and is usually as large or larger. The real moments on neptunium, and their order, may be quite different, or they may vanish.", "r²SCAN puts the filled 5f levels of neptunium too high and the empty ones too low, so the real gap may be much wider than r²SCAN's, as it was by 1.5 to 2 eV in our tests of three dioxides.", "r²SCAN+rVV10 can choose the wrong magnetic order, or give one to a crystal that really has none."], "caution": "The crystal's structure or ground state is in some doubt; see the notes after the results.", "structure": {"cell": {"a": 7.164, "c": 7.093}, "sites": [["Li", "1a", 0, 0, 0], ["Np", "1b", 0, 0, 0.5], ["I", "6k", 0.3272, 0, 0.2512]], "relaxed_in": "r²SCAN+rVV10", "starting_structure": "a calculated one, made by putting other elements into a structure from the Materials Project or the Crystallography Open Database and relaxing it with the learned potential PET-OMat"}, "values": {"is_altermagnet": false, "largest_spin_moment_within_a_sphere_μB": 2.83}, "ground_state": {"method": "r²SCAN+rVV10", "program": "dft", "energy_above_hull_meV_per_atom": 91, "magnetic_order": "antiferromagnetic"}, "notes_on_the_results": {"notes": ["In the calculated order, spins are parallel out to 7.09 Å, and opposed in 2/3 of the Np–Np pairs at 7.16 Å and in 2/3 at 10.08 Å. The real crystal's pattern can be another.", "It isn't an altermagnet, since a translation takes one spin's atoms to the other's, which makes the two spins' bands the same at every k-point. None of the orders that were searched is one.", "The remaining notes are on the crystal's structure and ground state.", "The crystal's relaxation moved far from the starting structure.", "The crystal's relaxation began in space group C2/m with 8 atoms in the primitive cell, and ended within 0.03 Å of the higher symmetry of space group P-31m."]}}